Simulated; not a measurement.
{"formula": "ScHf3Ni4", "space_group": "Pm", "property": "electric field gradients and quadrupole couplings", "method": {"name": "r²SCAN", "program": "our DFT code", "known_error": "In our tests on 74 crystals, 83 quadrupole couplings of various elements lay typically 10% from the measured ones, and within 25% four times in five, though small ones can be far off."}, "notes": ["The gradients are for atoms at rest. Vzz is the tensor's principal value of largest size. A coupling is the size of eQVzz/h, for the isotope's tabulated quadrupole moment Q (Stone, IAEA, INDC(NDS)-0833, 2021). A site's number counts its element's sites in the structure's order.", "Spin–orbit coupling is left out, which can move the gradients at and beside Hf. In our tests it moved some heavy elements' by next to nothing, and Bi's in Bi₂Se₃ by over half.", "The gradient at Ni1, Ni2, Ni3 and Ni4 is less sure than the known error says. In our repeats of gradients over 0.3 × 10²¹ V/m² that passed our other checks, our DFT code's and VASP's sizes differed by over a quarter at 17 of 48 sites of Ni and 12 of 44 of Ir, against 4% of all others."], "caution": "Some of these results are doubtful; see the notes after them.", "structure": {"cell": {"a": 4.967, "b": 4.159, "c": 6.231, "beta": 90.99}, "sites": [["Sc", "1a", 0, 0, 0], ["Hf", "1a", 0.2136, 0, 0.4987], ["Hf", "1b", 0.4987, 0.5, 0.1353], ["Hf", "1b", 0.7114, 0.5, 0.6328], ["Ni", "1a", 0.4973, 0, 0.8558], ["Ni", "1a", 0.707, 0, 0.3526], ["Ni", "1b", 0.0012, 0.5, 0.2886], ["Ni", "1b", 0.2136, 0.5, 0.7714]], "relaxed_in": "r²SCAN", "starting_structure": "a guess, made by putting other elements into another crystal's structure, and relaxing or resizing it with learned potentials"}, "values": {"sites": {"Sc": {"Vzz_1e21_V_per_m2": -2.48, "asymmetry": 0.97, "Vzz_axis": "towards a neighbouring Ni", "isotope": "45Sc", "quadrupole_coupling_size_MHz": 13.2, "highest_NQR_line_MHz": 2.54}, "Hf1": {"Vzz_1e21_V_per_m2": 13.8, "asymmetry": 0.47, "isotope": "177Hf", "quadrupole_coupling_size_MHz": 1126, "highest_NQR_line_MHz": 236}, "Hf2": {"Vzz_1e21_V_per_m2": 14.2, "asymmetry": 0.87, "isotope": "177Hf", "quadrupole_coupling_size_MHz": 1161, "highest_NQR_line_MHz": 228}, "Hf3": {"Vzz_1e21_V_per_m2": -16.9, "asymmetry": 0.87, "isotope": "177Hf", "quadrupole_coupling_size_MHz": 1375, "highest_NQR_line_MHz": 270}, "Ni1": {"Vzz_1e21_V_per_m2": -5.0, "asymmetry": 0.46, "isotope": "61Ni", "quadrupole_coupling_size_MHz": 19.6, "highest_NQR_line_MHz": 10.1}, "Ni2": {"Vzz_1e21_V_per_m2": -4.24, "asymmetry": 0.68, "isotope": "61Ni", "quadrupole_coupling_size_MHz": 16.6, "highest_NQR_line_MHz": 8.91}, "Ni3": {"Vzz_1e21_V_per_m2": -4.42, "asymmetry": 0.53, "isotope": "61Ni", "quadrupole_coupling_size_MHz": 17.3, "highest_NQR_line_MHz": 9.06}, "Ni4": {"Vzz_1e21_V_per_m2": -4.69, "asymmetry": 0.68, "isotope": "61Ni", "quadrupole_coupling_size_MHz": 18.4, "highest_NQR_line_MHz": 9.86}}}, "ground_state": {"method": "r²SCAN", "program": "our DFT code", "energy_above_hull_meV_per_atom": 12, "magnetic_order": "none"}, "notes_on_the_results": {"notes": ["At Hf1, Hf2, Hf3, Ni1, Ni2, Ni3 and Ni4, a coarser mesh of k-points may change the gradient by up to a quarter, or by 0.04 × 10²¹ V/m² where it is small.", "Where the asymmetry is near 1, Vzz's sign and axis say little."]}, "run_times": {"this_property": ["Our DFT code, r²SCAN single point with electric field gradients, 2 runs (8 atoms): 66 s (1,430 k-points) and 2.1 min (3,024 k-points) on 16 vCPUs (AMD EPYC)."]}}